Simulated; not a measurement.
{"formula": "Nd2SiO5", "space_group": "P2_1/c", "property": "band gap under pressure", "method": {"name": "r²SCAN, from cells of slightly less and more volume with the shape and atoms relaxed, at 0 K", "program": "our DFT code", "known_error": "In our tests of r²SCAN on nine mostly stiff crystals without moments, the gap's dE/d ln V was on average 1.0 eV from the measured one and its dE/dP 7 meV per GPa, though a soft crystal's error per GPa can be many times that; none of those tests used our PAW files with 4f in the core."}, "notes": ["The remaining notes are on the crystal's structure and ground state.", "Nd is calculated as trivalent, with its 4f electrons held in the core, so their moment and levels are left out. Its PAW file is pslibrary's, regenerated with an added f projector that was set by agreement with VASP.", "The gap in r²SCAN is usually too narrow, but the 4f levels that are left out, above all Pr's and Tb's, can really lie inside a wide gap, and make the real one narrower still."], "caution": "Some of these results are doubtful; see the notes after them.", "structure": {"cell": {"a": 9.267, "b": 7.298, "c": 6.899, "beta": 108.3}, "sites": [["Nd", "4e", 0.0218, 0.124, 0.2348], ["Nd", "4e", 0.39, 0.1522, 0.0923], ["Si", "4e", 0.2985, 0.5826, 0.0436], ["O", "4e", 0.1169, 0.1231, 0.9536], ["O", "4e", 0.1182, 0.6347, 0.9937], ["O", "4e", 0.2956, 0.0692, 0.3655], ["O", "4e", 0.3653, 0.0389, 0.7512], ["O", "4e", 0.4069, 0.7434, 0.5584]], "relaxed_in": "r²SCAN", "starting_structure": "a calculated one from the Materials Project"}, "values": {"gap_slope_with_pressure_meV_per_GPa": null, "gap_slope_with_log_volume_eV": null, "least_direct_gap_slope_with_log_volume_eV": null, "hydrostatic_bulk_modulus_GPa": null}, "ground_state": {"method": "r²SCAN", "program": "our DFT code", "energy_above_hull_meV_per_atom": 0, "band_gap_eV": 5.32, "magnetic_order_without_4f_moments": "none"}, "notes_on_the_results": {"notes": ["Under pressure the cell's shape doesn't follow smoothly, so the numbers that follow may be far off, and don't count as results. With 2% less and more volume (steps of 0.02 in ln V), and the shape and atoms relaxed, the pressure changes by +2.31 and −1.72 GPa, which is a bulk modulus of 101 GPa. Each 1% of volume changes a by 0.14%, b by 0.89% and c by 0.05%, and the angles too. The r²SCAN gap changes by +32 meV when squeezed and by −59 meV when stretched. Those make no single slope. The squeezed side alone gives a dE/d ln V of −1.61 eV and the stretched side −2.93, and neither counts as a result. The least direct gap changes by +36 meV when squeezed and by −64 meV when stretched. Those make no single slope. The squeezed side alone gives a dE/d ln V of −1.79 eV and the stretched side −3.18, and neither counts as a result.", "The remaining notes are on the crystal's structure and ground state.", "Learned potentials relaxed some other structures of this formula and put them higher, and DFT didn't calculate them, so one may still be lower."]}, "run_times": {"this_property": ["Our DFT code, r²SCAN relaxation in a fixed cell, 9 runs (32 atoms, 90 k-points): from 36 s (4 steps) to 55 s (3 steps) on 16 vCPUs, summing to 6.4 min.", "Our DFT code, r²SCAN single point with band energies, 3 runs (32 atoms, 24 k-points): from 13 s (bands at 35 k-points) to 17 s (bands at 57 k-points) on 16 vCPUs (AMD EPYC), summing to 46 s.", "Together these used 1.9 vCPU-hours."]}}